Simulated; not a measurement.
{"formula": "BiInIrO6", "space_group": "P-31c", "property": "altermagnetism and spin splitting", "method": {"name": "r²SCAN", "program": "dft", "known_error": "Its classing of a given order agreed with a second analysis for all 137 antiferromagnets in our tests, so it is as sure as the calculated order and structure."}, "notes": ["These values belong to the calculated collinear order, which may well not be the real one, and another order would have others.", "The values leave out spin–orbit coupling.", "The remaining notes are on the crystal's structure and ground state.", "Without a U, r²SCAN can turn an insulating oxide or halide with moments into a metal.", "The magnetic orders were compared without spin–orbit coupling, which is strong on Ir, and can change which is lowest.", "r²SCAN can give a metal moments that are too large, or that the real one lacks, and can choose the wrong order."], "caution": "The crystal's structure or ground state is in some doubt; see the notes after the results.", "values": {"is_altermagnet": false, "largest_spin_moment_within_a_sphere_μB": 1.01}, "structure": {"cell": {"a": 5.416, "c": 9.487}, "sites": [["Bi", "2b", 0, 0, 0], ["In", "2c", "1/3", "2/3", 0.25], ["Ir", "2d", "2/3", "1/3", 0.25], ["O", "12i", 0.0308, 0.3784, 0.6357]], "relaxed_in": "r²SCAN", "starting_structure": "a calculated one from the Alexandria database"}, "ground_state": {"method": "r²SCAN", "program": "dft", "energy_above_hull_meV_per_atom": 60, "magnetic_order": "antiferromagnetic"}, "notes_on_the_results": {"notes": ["In the calculated order, spins are opposed in 2/3 of the Ir–Ir pairs at 5.42 Å and in 1/3 at 5.68 Å. The real crystal's pattern can be another.", "It isn't an altermagnet, since a translation takes one spin's atoms to the other's, which makes the two spins' bands the same at every k-point. None of the orders that were searched is one.", "The remaining notes are on the crystal's structure and ground state.", "A non-collinear magnetic order, of which none was calculated, is likely to be lower.", "Spin–orbit coupling takes the ground state's density of states at the Fermi level from 0.04 to 0.10 per eV per atom."]}}